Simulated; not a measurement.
{"formula": "Ca2NiCu3Ge4", "space_group": "P-4m2", "property": "Bader charges", "method": {"name": "r²SCAN, with Bader's analysis of the density", "program": "our DFT code", "known_error": "In our tests on over 100 crystals, our DFT code's and VASP's mean charges of an element differed by 0.01 e in the median, and by about 0.3 e at most, in perchlorates, where our DFT code's match a calculation with all the electrons."}, "notes": ["Sites are numbered by element in the order of the structure's list, and are given only where an element's atoms differ by 0.05 e or more.", "A Bader charge is not an oxidation state: in a salt it's usually smaller, and in an alloy it also counts how the atoms share the space.", "Our own script averages the atoms' charges, and gives any maximum of the density on a bond between two like atoms of a non-metal or metalloid to those atoms.", "Electrons between the atoms, as in an electride, count as an atom's unless the density has a maximum there."], "values": {"mean_charges_e": {"Ca": 1.41, "Ni": -0.3, "Cu": -0.3, "Ge": -0.41}, "charges_of_unlike_sites_e": {"Cu1": -0.19, "Cu2": -0.35, "Ge1": -0.29, "Ge2": -0.3, "Ge3": -0.51}, "mean_basin_volumes_Å3": {"Ca": 13.5, "Ni": 15.2, "Cu": 15.7, "Ge": 20.2}}, "structure": {"cell": {"a": 4.116, "c": 10.037}, "sites": [["Ca", "2g", 0, 0.5, 0.2439], ["Ni", "1a", 0, 0, 0], ["Cu", "1b", 0.5, 0.5, 0], ["Cu", "2g", 0, 0.5, 0.6365], ["Ge", "1c", 0.5, 0.5, 0.5], ["Ge", "1d", 0, 0, 0.5], ["Ge", "2g", 0, 0.5, 0.8767]], "relaxed_in": "r²SCAN", "starting_structure": "a calculated one from the Alexandria database"}, "ground_state": {"method": "r²SCAN", "program": "our DFT code", "energy_above_hull_meV_per_atom": 53, "magnetic_order": "none"}, "run_times": {"this_property": ["Our DFT code, r²SCAN single point with Bader charges (10 atoms, 576 k-points): 67 s on 4 vCPUs (AMD EPYC)."]}}